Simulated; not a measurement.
{"formula": "Sc4GeBiTe2", "space_group": "P2/m", "property": "relaxed structure and formation energy", "method": {"name": "r²SCAN+rVV10", "program": "dft"}, "notes": ["A learned potential took the relaxation's first steps, and DFT finished it. No distortion of lower symmetry was looked for, except any that an order of spins or orbitals brings, so the crystal may be unstable against one.", "The values with spin–orbit coupling rest on a further run, with no atom moved. All the others leave it out.", "The hull is built from a list of measured and predicted phases of these elements, in the same method. Most of those were relaxed by a learned potential and then loosely by DFT, which in a few left the potential's cell as it was.", "In our tests the cohesive energies of 22 transition metals missed by 0.4 eV per atom on average, and a compound carries its elements' errors in proportion.", "Without spin–orbit coupling, which lowers free atoms of Tl, Pb, Bi and Po, the cohesive energy is too high.", "The states at the Fermi level are averaged over about 0.1 eV.", "A label such as Sc1 counts that element's sites, in the structure's order.", "The formation energy is relative to hcp Sc (ferromagnetic in r²SCAN+rVV10, unlike the real metal; the moments lower that metal by about 40 meV per Sc atom), diamond Ge, rhombohedral Bi and trigonal Te.", "Our list of phases has no other structure of this formula, so none was compared."], "values": {"formation_energy_eV_per_atom": -1.154, "energy_above_hull_meV_per_atom": 24, "cohesive_energy_eV_per_atom": 4.71, "band_gap_eV": 0.0, "states_at_fermi_level_per_eV_per_atom": 0.33, "unenhanced_sommerfeld_coefficient_mJ_per_K2_per_mol_of_atoms": 0.77, "density_g_per_cm3": 6.05, "volume_Å3_per_atom": 24.6, "magnetic_order": "none", "formation_energy_with_spin_orbit_eV_per_atom": -1.146, "band_gap_with_spin_orbit_eV": 0.0, "states_at_fermi_level_with_spin_orbit_per_eV_per_atom": 0.33, "dimensions_of_bonding": 3, "is_polar": false, "nearest_neighbours_Å": {"Sc–Ge": 2.73, "Sc–Bi": 2.9, "Sc–Te": 2.92}, "neighbours": {"Sc1": "1 Ge at 2.73 Å, 2 Bi at 2.90 Å and 3 Te (2 at 2.92 and 1 at 3.09 Å)", "Sc2": "2 Ge at 2.76 Å, 1 Bi at 2.91 Å and 3 Te (1 at 2.93 and 2 at 3.06 Å)", "Ge": "6 Sc (2 at 2.73 and 4 at 2.76 Å) [octahedron, angles 84 to 96°]", "Bi": "6 Sc (4 at 2.90 and 2 at 2.91 Å) [octahedron, angles 83 to 97°]", "Te1": "6 Sc (4 at 2.92 and 2 at 2.93 Å) [TeSc₆ octahedron, angles 83 to 97°]", "Te2": "6 Sc (4 at 3.06 and 2 at 3.09 Å) [TeSc₆ octahedron, angles 84 to 96°]"}, "shortest_distances_of_other_pairs_Å": {"Sc–Sc": 3.71}, "lowest_mixture_of_other_formulas": [{"formula": "Sc3GeTe2", "space_group": "Fddd", "share_of_atoms": 0.75, "formation_energy_eV_per_atom": -1.282, "structure_is_from": "Alexandria"}, {"formula": "ScBi", "space_group": "P6_3/mmc", "share_of_atoms": 0.25, "formation_energy_eV_per_atom": -0.864, "structure_is_from": "our own calculations"}], "energy_above_that_mixture_meV_per_atom": 24}, "structure": {"cell": {"a": 7.135, "b": 4.091, "c": 7.139, "beta": 109.21}, "sites": [["Sc", "2m", 0.2323, 0, 0.764], ["Sc", "2n", 0.2235, 0.5, 0.2249], ["Ge", "1a", 0, 0, 0], ["Bi", "1f", 0, 0.5, 0.5], ["Te", "1e", 0.5, 0.5, 0], ["Te", "1g", 0.5, 0, 0.5]], "relaxed_in": "r²SCAN+rVV10", "before_relaxation": {"source": "a calculated one from the Alexandria database", "space_group": "P2/m", "cell": {"a": 7.172, "b": 4.11, "c": 7.187, "beta": 109.2}, "sites": [["Sc", "2m", 0.2337, 0, 0.7653], ["Sc", "2n", 0.2243, 0.5, 0.2246], ["Ge", "1a", 0, 0, 0], ["Bi", "1f", 0, 0.5, 0.5], ["Te", "1e", 0.5, 0.5, 0], ["Te", "1g", 0.5, 0, 0.5]]}}, "notes_on_the_results": {"notes": ["Through its 3 Te, each Sc shares edges with 3 Sc, and corners with 9 Sc (Sc–Te–Sc 83 to 180°). That count leaves out Ge and Bi.", "No lower state came from starting with parallel spins."], "on_the_method": {"known_error": "On compounds with a large volume per atom in our tests, it missed measured formation enthalpies by 0.06 eV per atom and volumes by 1.7% on average. Its competing phases and elements may have used any of our builds. Put on one zero, their energies agreed within 0.13 meV per atom in nine of ten, but about one magnetic run in fifty ended in another state."}}, "run_times": {"relaxation_and_ground_state": ["The learned potential PET-MAD, first guess at the structure, which DFT may not use (8 atoms): 15 s on 4 vCPUs (AMD EPYC).", "r²SCAN+rVV10 single point, 2 runs (8 atoms): 12 s (168 k-points, light settings) and 15 s (54 k-points, spin-polarised) on 4 vCPUs (AMD EPYC).", "r²SCAN+rVV10 single point, 3 runs (8 atoms): from 12 s (420 k-points) to 16 s (168 k-points, spin-polarised, light settings) on 16 vCPUs, summing to 40 s.", "r²SCAN+rVV10 relaxation (8 atoms, 210 k-points, 5 steps): 10 s on 16 vCPUs (AMD EPYC).", "r²SCAN+rVV10 single point with band energies (8 atoms, 240 k-points, bands at 324 k-points): 14 s on 16 vCPUs (Intel Xeon).", "r²SCAN+rVV10 single point with density of states (8 atoms, 96 k-points, 768-point k-mesh for the density of states): 10 s on 16 vCPUs (AMD EPYC).", "r²SCAN+rVV10+SOC single point with density of states (8 atoms, 96 k-points, 768-point k-mesh for the density of states): 29 s on 16 vCPUs (AMD EPYC).", "Together these used 30 vCPU-minutes."]}}